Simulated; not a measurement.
{"material": "amorphous SiO₂/largely crystalline HfO₂ with an oxide layer of 75% B and 25% Ga", "family": "dipole layers between amorphous silica and largely crystalline hafnia", "design": {"dopant": "B", "codopant": "Ga", "share": 25}, "added_cations_1e14_per_cm2": {"B": 5.44, "Ga": 1.81}, "method": "Learned potentials made this structure. NEP89 quenched the two films, and PET-MAD relaxed them, and then, with every mass set to 25 u, melted the middle of the stack at 5000 K, held it at 3200 K for 4.5 ps, cooled it to 1400 K in 9 ps and then to 100 K, and relaxed it. r²SCAN at 500 eV (PAW, Γ point, dipole correction) then relaxed it for up to 12 steps, towards 0.12 eV/Å. Atoms tagged 0 stayed where the potentials put them, and those tagged 2 moved as one body. The undoped stacks' and crystalline oxides' values were calculated beforehand in the DFT code, with the same PAW files. A threshold shift is the vacuum step of a blank, which is the same stack with a layer of HfO₂, less this stack's.", "check_against_measurements": "This method missed its check: for six elements, differences between mean shifts were 0.32 V off, where 0.25 was allowed and predicting no change gives 0.44. That supports a large change's direction, and not its size. The other quantities are unchecked. No measured shift was compared for B. No measured shift was compared for Ga.", "limits": "There is no silicon channel, gate metal or fixed charge, and the layer was put at the interface by hand. The potentials have no explicit long-range electrostatics. PET-MAD's energies favour large dipoles more than r²SCAN's do, so it probably exaggerates differences between layers. The slab's free faces can set its gap. The melt's height is fixed by an assumed volume for each oxide, which the added thickness mostly repeats.", "note": "This is one small glass. Its step scatters from glass to glass by 0.6 to 1.2 V, depending on the layer, so only the mean of many is a prediction. A state's shares are as the DFT code divides it among the atoms, and another division would give other shares.", "zero_of_the_shifts": "The blank only adds HfO₂ to HfO₂, which should shift nothing, yet its vacuum step lies 0.26 ± 0.05 V from that of the stack with no layer, for an unknown cause. So the zero of these shifts is unsure by about that much, and those from the blank were mostly more negative than the measured ones.", "threshold_shift_of_all_cells_V": {"mean": 0.026, "standard_error": 0.08, "cells": 128, "mean_from_the_stack_with_no_layer": 0.29}, "r2SCAN": {"vacuum_step_hafnia_less_silica_eV": -1.069, "slab_gap_eV": 4.121, "highest_filled_state_shares": {"O": 0.95, "Si": 0.0, "Hf": 0.05, "Ga": 0.0, "B": 0.0}, "lowest_empty_state_shares": {"O": 0.45, "Si": 0.0, "Hf": 0.54, "Ga": 0.0, "B": 0.0}, "threshold_shift_V": -0.282, "largest_force_left_eV_per_angstrom": 0.085, "dopants": {"B": {"effective_coordination_number": 2.92, "oxygen_bond_angstrom": 1.368, "share_of_its_oxygens_on_Si": 0.44, "share_of_its_oxygens_on_Hf": 0.5}, "Ga": {"effective_coordination_number": 3.66, "oxygen_bond_angstrom": 1.835, "share_of_its_oxygens_on_Si": 0.25, "share_of_its_oxygens_on_Hf": 0.62}}, "Si_O_Si_bridges": 42, "oxygens_on_one_Si": 12, "O_O_bonds": 0}, "structure_from_the_learned_potentials": {"cell_angstrom": [10.5, 10.5, 28.0], "elements": "O O O O Si O O Si O Si O Si O O O O O Si Si O O Si Si Si O Si O O O Si O O O Si Si O O O Si O Si O O Si O Si O O Si O O O O O Si O O O O O O Si O Si Si O O O Si O O Si O O Hf O O O O O Hf O Hf Hf O O O Hf Hf O Hf Hf O O Hf Hf O O O O O O O O O Hf O O Hf Hf O O O O O O O Hf O O O Hf Hf Hf O Hf Hf O O O Hf O O O Hf O O O Hf O Hf O Hf O O Ga O O O B O O B B O B B Ga O O O O O B", "tags": "11101010110011101010101001111111010100000111000000000001100111001111000111221212221211212222211111112212122121221211212111211122221221122111212211111111111111111111", "positions_angstrom": [[4.669, 4.603, 11.261], [7.538, 7.898, 9.723], [8.167, 10.488, 13.511], [5.884, 2.443, 5.351], [10.152, 0.761, 10.114], [0.564, 1.267, 5.266], [5.236, 6.511, 14.59], [8.22, 1.629, 8.151], [8.741, 6.383, 11.48], [3.884, 5.606, 10.293], [4.979, 0.571, 7.116], [3.121, 4.092, 7.533], [6.773, 5.443, 10.22], [0.322, 9.914, 9.38], [0.99, 7.515, 9.827], [8.508, 2.124, 5.111], [8.698, 1.386, 9.682], [9.2, 8.319, 5.728], [1.373, 8.741, 8.839], [8.0, 7.351, 5.122], [5.466, 0.64, 9.814], [5.835, 0.018, 8.369], [7.271, 6.827, 10.94], [1.862, 1.843, 8.628], [3.276, 1.653, 5.482], [4.284, 8.053, 8.772], [8.628, 3.968, 10.386], [3.33, 4.891, 8.943], [0.817, 7.221, 12.52], [1.241, 6.579, 11.122], [0.44, 5.197, 10.765], [9.149, 6.048, 8.895], [7.012, 6.582, 7.399], [9.417, 5.387, 10.34], [3.934, 6.487, 6.02], [2.986, 8.976, 9.135], [9.583, 1.3, 7.347], [5.411, 6.386, 5.326], [4.66, 1.943, 6.3], [0.157, 7.94, 5.079], [6.974, 6.236, 5.798], [10.024, 0.614, 11.715], [3.14, 1.643, 9.585], [5.644, 7.66, 13.567], [1.915, 0.639, 7.536], [9.534, 1.0, 5.744], [1.792, 3.168, 7.665], [2.84, 7.321, 5.161], [8.152, 7.243, 8.359], [7.395, 0.229, 7.963], [2.162, 9.77, 5.275], [4.149, 7.168, 7.462], [7.429, 4.682, 5.479], [3.195, 5.057, 6.245], [1.643, 8.293, 5.658], [4.313, 8.53, 13.326], [4.663, 6.986, 9.924], [9.048, 9.944, 5.477], [7.467, 2.858, 7.393], [6.344, 7.276, 12.164], [4.535, 2.318, 11.67], [4.176, 1.092, 10.685], [4.41, 3.12, 7.39], [1.981, 0.748, 5.891], [4.212, 10.155, 13.253], [0.657, 1.943, 9.668], [5.555, 8.96, 8.465], [3.351, 0.199, 14.475], [7.337, 3.072, 5.784], [9.196, 7.953, 7.331], [1.437, 8.235, 7.255], [9.503, 0.916, 13.225], [1.336, 0.268, 16.945], [0.538, 8.622, 19.199], [2.208, 0.523, 22.493], [0.456, 6.922, 22.918], [2.734, 7.969, 16.844], [2.212, 9.77, 20.909], [9.846, 0.671, 18.624], [5.709, 9.777, 20.906], [9.208, 0.524, 22.491], [5.709, 7.25, 21.107], [9.078, 9.202, 18.664], [5.708, 0.527, 22.49], [9.809, 7.416, 14.882], [6.691, 3.569, 15.238], [5.708, 2.0, 21.1], [3.333, 0.924, 16.346], [7.46, 8.364, 21.389], [7.459, 4.482, 22.863], [5.708, 5.777, 22.494], [0.46, 3.11, 21.391], [3.96, 4.481, 22.866], [0.655, 2.87, 19.28], [8.292, 7.638, 15.93], [8.224, 1.833, 18.04], [9.046, 9.452, 16.593], [6.845, 8.651, 14.289], [1.827, 3.948, 16.547], [3.471, 5.799, 18.073], [0.459, 4.48, 22.863], [9.209, 7.245, 21.097], [0.859, 5.726, 18.73], [7.462, 6.924, 22.916], [7.406, 8.39, 19.344], [7.46, 3.114, 21.389], [2.209, 7.243, 21.103], [2.139, 5.9, 15.154], [3.958, 8.362, 21.393], [8.993, 3.574, 15.263], [7.459, 9.732, 22.864], [0.457, 9.729, 22.86], [7.484, 3.12, 19.37], [2.209, 1.993, 21.102], [7.3, 0.129, 18.33], [5.79, 7.917, 17.047], [3.957, 6.922, 22.921], [5.912, 4.273, 18.728], [9.21, 1.996, 21.102], [0.196, 4.672, 14.903], [3.9, 8.362, 19.301], [2.253, 4.073, 18.537], [3.958, 3.113, 21.391], [4.272, 6.771, 16.404], [7.257, 5.675, 18.975], [1.321, 0.937, 18.946], [2.208, 5.773, 22.495], [5.708, 4.528, 20.908], [3.958, 1.673, 22.917], [3.96, 9.731, 22.867], [9.181, 5.37, 18.761], [7.458, 1.674, 22.915], [9.206, 9.773, 20.906], [4.593, 2.385, 15.695], [5.649, 9.264, 18.57], [9.21, 4.522, 20.905], [0.459, 1.671, 22.921], [4.085, 3.566, 19.31], [2.176, 7.397, 18.611], [6.319, 2.595, 17.332], [9.208, 5.776, 22.489], [9.156, 2.475, 13.602], [0.46, 8.359, 21.389], [2.211, 4.522, 20.91], [2.694, 1.985, 18.056], [10.259, 0.226, 15.968], [9.039, 3.988, 17.348], [9.085, 7.149, 17.709], [6.472, 3.148, 10.702], [5.226, 3.379, 11.214], [3.667, 10.483, 11.75], [0.135, 0.351, 14.228], [1.438, 4.787, 15.589], [6.634, 4.89, 15.762], [4.552, 10.45, 17.418], [7.289, 4.183, 10.418], [6.95, 9.98, 13.71], [0.706, 6.583, 14.159], [5.806, 0.126, 13.372], [9.087, 1.757, 16.176], [7.762, 5.589, 15.447], [5.68, 5.11, 16.729], [2.751, 6.121, 11.289], [5.786, 2.763, 16.083]]}, "structure_after_r2SCAN": {"cell_angstrom": [10.5, 10.5, 28.0], "elements": "O O O O Si O O Si O Si O Si O O O O O Si Si O O Si Si Si O Si O O O Si O O O Si Si O O O Si O Si O O Si O Si O O Si O O O O O Si O O O O O O Si O Si Si O O O Si O O Si O O Hf O O O O O Hf O Hf Hf O O O Hf Hf O Hf Hf O O Hf Hf O O O O O O O O O Hf O O Hf Hf O O O O O O O Hf O O O Hf Hf Hf O Hf Hf O O O Hf O O O Hf O O O Hf O Hf O Hf O O Ga O O O B O O B B O B B Ga O O O O O B", "tags": "11101010110011101010101001111111010100000111000000000001100111001111000111221212221211212222211111112212122121221211212111211122221221122111212211111111111111111111", "positions_angstrom": [[4.652, 4.589, 11.259], [7.546, 7.899, 9.714], [8.151, 10.509, 13.481], [5.884, 2.443, 5.351], [10.14, 0.744, 10.08], [0.564, 1.267, 5.266], [5.263, 6.456, 14.45], [8.22, 1.629, 8.151], [8.757, 6.395, 11.482], [3.888, 5.597, 10.287], [4.979, 0.571, 7.116], [3.121, 4.092, 7.533], [6.791, 5.412, 10.27], [0.303, 9.905, 9.332], [0.985, 7.508, 9.788], [8.508, 2.124, 5.111], [8.699, 1.416, 9.675], [9.2, 8.319, 5.728], [1.375, 8.745, 8.825], [8.0, 7.351, 5.122], [5.493, 0.703, 9.791], [5.835, 0.018, 8.369], [7.291, 6.825, 10.923], [1.862, 1.843, 8.628], [3.276, 1.653, 5.482], [4.281, 8.045, 8.776], [8.662, 3.965, 10.45], [3.321, 4.888, 8.942], [0.837, 7.279, 12.474], [1.256, 6.603, 11.096], [0.459, 5.213, 10.76], [9.135, 6.032, 8.898], [7.012, 6.582, 7.399], [9.434, 5.389, 10.348], [3.934, 6.487, 6.02], [2.986, 8.97, 9.134], [9.583, 1.3, 7.347], [5.411, 6.386, 5.326], [4.66, 1.943, 6.3], [0.157, 7.94, 5.079], [6.974, 6.236, 5.798], [9.996, 0.536, 11.66], [3.158, 1.668, 9.556], [5.639, 7.663, 13.494], [1.915, 0.639, 7.536], [9.534, 1.0, 5.744], [1.792, 3.168, 7.665], [2.84, 7.321, 5.161], [8.152, 7.243, 8.359], [7.395, 0.229, 7.963], [2.162, 9.77, 5.275], [4.149, 7.168, 7.462], [7.429, 4.682, 5.479], [3.195, 5.057, 6.245], [1.643, 8.293, 5.658], [4.291, 8.511, 13.291], [4.679, 6.966, 9.908], [9.048, 9.944, 5.477], [7.467, 2.858, 7.393], [6.338, 7.331, 12.089], [4.491, 2.305, 11.685], [4.182, 1.104, 10.656], [4.41, 3.12, 7.39], [1.981, 0.748, 5.891], [4.199, 10.132, 13.163], [0.667, 1.92, 9.677], [5.548, 8.968, 8.498], [3.324, 0.209, 14.351], [7.337, 3.072, 5.784], [9.196, 7.953, 7.331], [1.437, 8.235, 7.255], [9.498, 0.906, 13.157], [1.362, 0.264, 16.812], [0.542, 8.601, 19.038], [2.206, 0.5, 22.321], [0.454, 6.899, 22.745], [2.728, 7.952, 16.68], [2.21, 9.747, 20.736], [9.859, 0.65, 18.45], [5.707, 9.754, 20.733], [9.206, 0.501, 22.319], [5.707, 7.227, 20.934], [9.08, 9.187, 18.515], [5.706, 0.504, 22.317], [9.844, 7.417, 14.794], [6.7, 3.586, 15.039], [5.706, 1.977, 20.927], [3.359, 0.958, 16.21], [7.458, 8.341, 21.217], [7.457, 4.459, 22.69], [5.706, 5.754, 22.322], [0.458, 3.087, 21.219], [3.958, 4.458, 22.693], [0.657, 2.851, 19.113], [8.302, 7.636, 15.799], [8.228, 1.807, 17.881], [9.039, 9.458, 16.449], [6.839, 8.652, 14.212], [1.856, 3.884, 16.393], [3.47, 5.787, 17.919], [0.457, 4.457, 22.69], [9.207, 7.222, 20.924], [0.869, 5.705, 18.562], [7.46, 6.901, 22.744], [7.4, 8.371, 19.172], [7.458, 3.091, 21.216], [2.207, 7.22, 20.931], [2.211, 5.854, 15.033], [3.956, 8.339, 21.221], [9.004, 3.598, 15.121], [7.457, 9.709, 22.692], [0.455, 9.706, 22.687], [7.466, 3.076, 19.202], [2.207, 1.97, 20.929], [7.301, 0.114, 18.179], [5.783, 7.893, 16.884], [3.955, 6.9, 22.749], [5.924, 4.253, 18.554], [9.208, 1.973, 20.929], [0.233, 4.686, 14.774], [3.904, 8.354, 19.13], [2.264, 4.054, 18.387], [3.956, 3.09, 21.218], [4.257, 6.736, 16.249], [7.271, 5.639, 18.829], [1.33, 0.919, 18.802], [2.206, 5.75, 22.322], [5.706, 4.505, 20.735], [3.956, 1.65, 22.745], [3.958, 9.708, 22.694], [9.193, 5.374, 18.61], [7.456, 1.651, 22.742], [9.204, 9.75, 20.734], [4.597, 2.418, 15.52], [5.655, 9.246, 18.398], [9.208, 4.499, 20.733], [0.457, 1.648, 22.748], [4.098, 3.553, 19.139], [2.177, 7.387, 18.446], [6.363, 2.589, 17.121], [9.206, 5.753, 22.316], [9.182, 2.481, 13.478], [0.458, 8.336, 21.216], [2.209, 4.499, 20.738], [2.73, 1.949, 17.952], [10.274, 0.229, 15.864], [9.045, 4.006, 17.192], [9.088, 7.152, 17.577], [6.534, 3.156, 10.969], [5.225, 3.372, 11.308], [3.673, 10.434, 11.648], [0.15, 0.349, 14.13], [1.485, 4.746, 15.448], [6.637, 4.896, 15.587], [4.599, 10.448, 17.214], [7.324, 4.17, 10.551], [6.94, 9.979, 13.635], [0.75, 6.587, 14.095], [5.792, 0.098, 13.266], [9.128, 1.781, 16.036], [7.769, 5.604, 15.301], [5.687, 5.085, 16.566], [2.763, 6.146, 11.27], [5.807, 2.78, 15.886]]}, "run_times": ["melt and quench of 2 cells with the learned potential PET-MAD, 64 runs (164 atoms): 2,203 to 5,410 s each on 4 vCPUs (AMD EPYC, Intel Xeon).", "r²SCAN relaxation, 128 runs (164 atoms): 99 to 746 s each on 16 vCPUs (AMD EPYC, Intel Xeon).", "HSE06 single point, 4 runs (164 atoms): 382 to 985 s each on 16 vCPUs (AMD EPYC, Intel Xeon)."]}